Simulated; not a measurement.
{"formula": "CsCr4VSe8", "space_group": "P-1", "property": "Bader charges", "method": {"name": "r²SCAN, with Bader's analysis of the density", "program": "our DFT code", "known_error": "In our tests on over 100 crystals, our DFT code's and VASP's mean charges of an element differed by 0.01 e in the median, and by about 0.3 e at most, in perchlorates, where our DFT code's match a calculation with all the electrons."}, "notes": ["Sites are numbered by element in the order of the structure's list, and are given only where an element's atoms differ by 0.05 e or more.", "A Bader charge is not an oxidation state: in a salt it's usually smaller, and in an alloy it also counts how the atoms share the space.", "Our own script averages the atoms' charges, and gives any maximum of the density on a bond between two like atoms of a non-metal or metalloid to those atoms.", "The remaining notes are on the crystal's structure and ground state.", "r²SCAN can choose the wrong magnetic order, or give one to a crystal that really has none."], "caution": "The crystal's structure or ground state is in some doubt; see the notes after the results.", "values": {"mean_charges_e": {"Cs": 0.81, "Cr": 1.25, "V": 1.43, "Se": -0.91}, "charges_of_unlike_sites_e": {"Se1": -0.94, "Se2": -0.95, "Se3": -0.83, "Se4": -0.9}, "mean_basin_volumes_Å3": {"Cs": 34.4, "Cr": 10.9, "V": 10.5, "Se": 28.3}}, "structure": {"cell": {"a": 3.707, "b": 9.245, "c": 9.632, "alpha": 104.14, "beta": 100.31, "gamma": 90.1}, "sites": [["Cs", "1a", 0, 0, 0], ["Cr", "2i", 0.1638, 0.4815, 0.3188], ["Cr", "2i", 0.2078, 0.8349, 0.4097], ["V", "1e", 0.5, 0.5, 0], ["Se", "2i", 0.0785, 0.6554, 0.1521], ["Se", "2i", 0.2599, 0.3436, 0.5227], ["Se", "2i", 0.323, 0.0117, 0.6562], ["Se", "2i", 0.402, 0.6669, 0.8222]], "relaxed_in": "r²SCAN", "starting_structure": "a calculated one, made by putting other elements into a structure from the Materials Project or the Crystallography Open Database and relaxing it with the learned potential PET-OMat"}, "ground_state": {"method": "r²SCAN", "program": "our DFT code", "energy_above_hull_meV_per_atom": null, "magnetic_order": "ferromagnetic"}, "notes_on_the_results": {"notes": ["The remaining notes are on the crystal's structure and ground state.", "The crystal's relaxation began in space group C2/m with 14 atoms in the primitive cell, and didn't keep that symmetry.", "Without a U, the gap in r²SCAN of a compound with moments on an open d shell can be several times too narrow.", "The d electrons can settle in several states here, and a plain start needn't reach the lowest. So after a first relaxation and search of the magnetic orders, our DFT code searched for it, on coarse settings and with no symmetry imposed. The r²SCAN structure and order were then found again, starting from that search's orbitals. A lower state may still exist, as in a larger cell. The crystal isn't compared with competing phases, since their orbitals weren't searched in that way."]}, "run_times": {"this_property": ["Our DFT code, r²SCAN single point with Bader charges (14 atoms, 144 k-points, spin-polarised): 5.0 min on 4 vCPUs (Intel Xeon)."]}}